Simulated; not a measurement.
{"material": "amorphous Co₇₄Ge₁₃Sc₁₃", "nominal_atomic_percent": {"Co": 74.0, "Ge": 13.0, "Sc": 13.0}, "how_its_cells_were_made": "The learned potential PET-OMat-S 1.0 cooled 4 melts of about 100 atoms (starting temperature 1600 to 2000 K) at 13 to 16 K/ps, with its pressure corrected to DFT's, to 45% of their starting temperature, and then to 300 K in a few ps. VASP, in r²SCAN at one k-point, with collinear spin from a ferromagnetic start, then relaxed each glass's atoms and volume at 0 K. So fast a quench leaves more disorder than a real glass has, and the composition may really crystallise or unmix.", "cell": "Number 1 of 4. One cell's values scatter about the glass's.", "atoms_in_the_cell": {"Co": 73, "Ge": 13, "Sc": 13}, "structure": {"method": "A learned potential's quench, relaxed in r²SCAN by VASP.", "cubic_cell_side_angstrom": 10.812, "positions_angstrom": {"Co": [[1.62, 3.19, 5.78], [5.91, 4.04, 2.29], [2.91, 7.23, 5.26], [8.15, 0.71, 5.59], [3.95, 4.22, 4.28], [7.21, 8.95, 9.66], [3.11, 7.1, 7.85], [4.66, 0.18, 5.26], [2.37, 7.93, 10.05], [1.9, 1.45, 1.91], [5.09, 5.83, 8.14], [3.0, 1.65, 4.24], [5.58, 4.02, 6.37], [5.37, 8.48, 2.32], [10.18, 9.07, 2.08], [6.34, 5.01, 4.46], [10.15, 1.98, 5.88], [1.2, 10.15, 0.39], [2.44, 6.12, 3.05], [0.45, 4.04, 9.76], [0.04, 10.57, 4.66], [3.18, 8.3, 3.06], [7.05, 6.44, 9.3], [10.17, 10.81, 7.22], [6.43, 10.4, 3.49], [4.76, 6.44, 3.45], [0.14, 2.16, 8.14], [4.05, 10.61, 2.92], [4.22, 3.7, 8.4], [6.22, 7.29, 0.54], [2.63, 9.88, 4.93], [3.39, 5.02, 6.42], [3.22, 0.73, 0.16], [5.49, 2.83, 0.22], [6.52, 9.87, 5.95], [10.29, 6.03, 0.25], [0.87, 6.31, 9.13], [6.04, 1.47, 7.01], [9.01, 1.84, 3.73], [4.79, 7.87, 9.5], [2.46, 1.95, 8.42], [6.41, 7.99, 7.52], [1.52, 0.91, 6.26], [3.82, 2.43, 6.33], [8.73, 10.23, 3.58], [4.24, 8.8, 6.87], [3.15, 5.62, 9.7], [7.17, 0.99, 9.5], [1.35, 5.26, 4.79], [5.08, 6.59, 5.88], [3.33, 9.26, 0.95], [0.66, 1.66, 10.55], [7.92, 10.24, 7.76], [8.09, 3.91, 3.18], [2.0, 3.7, 2.98], [7.89, 3.23, 5.8], [8.6, 7.56, 0.11], [1.6, 10.13, 2.78], [1.41, 7.83, 1.51], [8.57, 1.75, 7.7], [9.04, 5.23, 9.31], [7.05, 6.26, 2.5], [10.12, 6.98, 5.49], [1.91, 4.22, 7.99], [8.59, 5.5, 4.86], [5.27, 5.23, 10.57], [3.84, 6.95, 0.94], [5.61, 10.09, 8.33], [4.79, 8.73, 4.63], [3.52, 0.18, 7.24], [3.87, 4.74, 1.7], [0.69, 1.8, 3.91], [3.34, 9.89, 9.31]], "Ge": [[7.73, 8.92, 1.8], [4.77, 1.44, 9.18], [1.59, 5.44, 0.92], [10.29, 3.94, 4.3], [9.14, 2.67, 9.92], [0.87, 8.11, 4.01], [4.22, 2.14, 2.11], [9.22, 9.19, 5.8], [10.81, 8.27, 10.38], [7.39, 5.77, 6.87], [1.14, 0.01, 8.87], [10.39, 0.64, 1.96], [1.11, 6.29, 6.85]], "Sc": [[2.84, 3.2, 10.68], [5.61, 10.39, 0.4], [9.9, 6.4, 2.73], [6.03, 2.18, 4.28], [7.65, 1.7, 1.43], [9.98, 4.38, 7.14], [9.38, 10.57, 10.1], [10.51, 3.37, 1.54], [9.22, 7.65, 8.11], [7.27, 7.76, 4.55], [6.82, 3.61, 8.7], [1.32, 8.97, 6.92], [7.84, 4.8, 0.63]]}}, "density": {"method": "The volume that VASP's r²SCAN gave after the learned potential's quench.", "known_error": "Against 31 measured amorphous metals it was 3% high on average, and its root-mean-square error in a change was 9%.", "g_per_cm3": 7.66}}